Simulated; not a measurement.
{"formula": "GaMoF6", "space_group": "R-3", "property": "refractive index and optical absorption", "method": {"name": "r²SCAN+U by independent particles, moved to HSE06's gap, without excitons, local fields, phonons or spin–orbit coupling", "program": "dft", "known_error": "We have no test on magnets, and in our tests on 54 other crystals with direct gaps over 1.2 eV, it missed the refractive index measured below the gap by 3% on average."}, "notes": ["Those differ slightly, which adds to the error of any difference between the runs, and can by itself fail a check.", "In a magnet one shift for all transitions is crude, and those within an ion's own shell, which colour many such crystals, are missing.", "The onsets share the error of HSE06's gap. In our one test on a magnet of a 4d or 5d metal HSE06's gap was about 2 eV wider than the measured one, and in 44 magnetic insulators of 3d metals it missed by 0.7 eV on average.", "Coordinates of k are in the reciprocal axes of the conventional cell.", "The remaining notes are on the crystal's structure and ground state.", "The gap in r²SCAN+U may be too narrow, but a U on Mo or W can also open a gap in a crystal that is really a metal.", "r²SCAN+U can choose the wrong magnetic order, or give one to a crystal that really has none."], "caution": "The crystal's structure or ground state is in some doubt; see the notes after the results.", "structure": {"cell": {"a": 5.059, "c": 13.78}, "sites": [["Ga", "3a", 0, 0, 0], ["Mo", "3b", 0, 0, 0.5], ["F", "18f", 0.0181, 0.3748, 0.746]], "relaxed_in": "r²SCAN+U (U = 2.7 eV on Mo)", "starting_structure": "a calculated one, made by putting other elements into a structure from the Materials Project or the Crystallography Open Database and relaxing it with the learned potential PET-OMat"}, "values": {"refractive_index_at_long_wavelengths": 1.56, "electronic_permittivity": 2.45, "refractive_index_at_589_nm": 1.58, "birefringence_at_long_wavelengths": 0.004, "birefringence_at_589_nm": 0.005, "abbe_number": 60, "onset_of_direct_absorption_at_1_per_μm_eV": 4.76, "onset_above_band_gap_eV": 0.42, "onset_of_direct_absorption_at_10_per_μm_eV": 7.94, "direct_absorption_at_589_nm_per_μm": 0, "efficiency_of_an_ideal_solar_cell_0.5_μm_thick_by_direct_absorption_percent": 0.0}, "ground_state": {"method": "r²SCAN+U", "program": "dft", "energy_above_hull_meV_per_atom": 0, "magnetic_order": "ferromagnetic", "kind_of_order_is_decided_in_this_method": false}, "notes_on_the_results": {"notes": ["Every transition is moved down by 0.01 eV, which makes the least direct gap 4.39 eV, as in HSE06. The band gap in HSE06 is 4.34 eV, and without a phonon or the flip of a spin nothing is absorbed between the two.", "The transition across r²SCAN+U's least direct gap, at the zone-boundary point k = (0, 0.5, 1), is forbidden or nearly so: its Kane energy 2|p|²/m is under 0.01 eV. No transition at that point up to 3.0 eV higher has a mean Kane energy of 1 eV.", "Direct absorption that is under 1 per μm, but can still matter in a thick piece, begins at the least direct gap of 4.39 eV.", "The polarisations' onsets lie close together: their spread, from where one reaches 1 per μm to where all do, is 0.01 eV.", "Up to 11 eV, the mean ε₂, smoothed, has peaks of 0.16 at 5.0 eV and 3.0 at 9.1 eV.", "The remaining notes are on the crystal's structure and ground state.", "The magnetic order is undecided, since the lowest states are too close to rank with confidence.", "The gap depends on the order: in r²SCAN+U and on the same k-points, another state, with opposed spins and no net moment, has a gap that is 0.12 eV wider."]}, "run_times": {"this_property": ["HSE06 single point (8 atoms, 4×4×4 k-mesh, spin-polarised): 9 s on 16 vCPUs (AMD EPYC).", "PBEsol+U single point (8 atoms, 3×3×3 k-mesh, spin-polarised): 5 s on 4 vCPUs (AMD EPYC).", "HSE06 single point (8 atoms, 4×4×4 k-mesh, spin-polarised): 26 s on 16 vCPUs (AMD EPYC).", "r²SCAN+U single point with independent-particle optics, 2 runs (8 atoms, 8×8×8 k-mesh, spin-polarised): 43 s (1 k-point for the optics, 19 empty bands) and 9.1 min (29 empty bands) on 4 vCPUs (AMD EPYC).", "Together these used 49 vCPU-minutes."]}}